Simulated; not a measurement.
{"series": "added HX (1.6 per nm², or 2/9 for each (1×1) cell of the unreconstructed face), on Ge(111), with one H on each top Ge atom", "what_changes": "the halogen X", "about": "These values are gathered from the members' own records, and the series may have further members that aren't given here. A pair of members is compared in the methods that have both. The methods disagree on it if two put it in opposite orders, each by more than any stated margin, and it's otherwise too close to tell if one is within that margin. Signs are counted likewise. A percentage is null where the mean size is within the margin. Agreement between methods doesn't show that they're right.", "quantities": [{"quantity": "the mean energy of HX(g) → HX(surface, split or whole), in eV", "methods_and_checks": ["r²SCAN+rVV10, on the lowest structures that a search on learned potentials and DFT's relaxations found. A mean or a change counts from the starting surface. RPBE, rev-vdW-DF2 and HSE06 are single points on the r²SCAN+rVV10 structures and lattice, and of those only rev-vdW-DF2 has dispersion. The cell keeps the untreated lattice, so a modified layer can be strained. Energies have no zero-point, thermal or spin–orbit terms, and none is a barrier. Against measurements, r²SCAN+rVV10 overbound atoms on metals by a mean 12% of their bonds (28% for halogens), where RPBE erred by 5%, and its shifts of levels were off by 38%. Both missed our marks. No binding energy was checked on a semiconductor."], "members": [{"member": "F", "note": "Back bonds broken in the cell: 1. Added atoms that lie beneath a neighbour, other than H on N, O or a halogen: 0. Atoms other than H, N, O, S and halogens that lie over 1.2 Å from the starting places that they best match: 1 Ge (up to 1.3 Å). Still whole: 1 of the 2 HF. A whole HF that only dispersion holds didn't count, and might be lower.", "r²SCAN+rVV10": -0.13, "RPBE": 0.12, "rev-vdW-DF2": -0.1, "HSE06": 0.07}, {"member": "Cl", "note": "Back bonds broken in the cell: 3. Added atoms that lie beneath a neighbour: 0. Atoms other than H, N, O, S and halogens that lie over 1.2 Å from the starting places that they best match: 1 Ge (up to 7.3 Å; 1 lifted by over 1.5 Å, and at most 2.4). Still whole: 0 of the 2 HCl. A whole HCl that only dispersion holds didn't count, and might be lower. New bonds among the surface's own atoms: 1 Ge–Ge.", "r²SCAN+rVV10": -0.13, "RPBE": 0.22, "rev-vdW-DF2": -0.06, "HSE06": 0.04}], "agreement": {"margin": 0.03, "all methods": {"on_each_member's_sign": {"agree": 0, "disagree": 2}, "on_each_pair's_order": {"agree": 0, "disagree": 0, "too_close_to_tell": 1}}, "RPBE against r²SCAN+rVV10": {"on_each_member's_sign": {"agree": 0, "disagree": 2}, "on_each_pair's_order": {"agree": 0, "disagree": 0, "too_close_to_tell": 1}, "mean_difference": 0.3, "mean_absolute_difference_as_percent_of_the_mean_size": 230.8, "mean_absolute_difference_in_changes_between_members_as_percent_of_their_mean_size": null}, "rev-vdW-DF2 against r²SCAN+rVV10": {"on_each_member's_sign": {"agree": 2, "disagree": 0}, "on_each_pair's_order": {"agree": 0, "disagree": 0, "too_close_to_tell": 1}, "mean_difference": 0.05, "mean_absolute_difference_as_percent_of_the_mean_size": 38.5, "mean_absolute_difference_in_changes_between_members_as_percent_of_their_mean_size": null}, "HSE06 against r²SCAN+rVV10": {"on_each_member's_sign": {"agree": 0, "disagree": 2}, "on_each_pair's_order": {"agree": 0, "disagree": 0, "too_close_to_tell": 1}, "mean_difference": 0.185, "mean_absolute_difference_as_percent_of_the_mean_size": 142.3, "mean_absolute_difference_in_changes_between_members_as_percent_of_their_mean_size": null}}}, {"quantity": "the rise of the vacuum level over the slab's inside, in eV", "methods_and_checks": ["r²SCAN+rVV10, on the lowest structures that a search on learned potentials and DFT's relaxations found. A mean or a change counts from the starting surface. RPBE, rev-vdW-DF2 and HSE06 are single points on the r²SCAN+rVV10 structures and lattice, and of those only rev-vdW-DF2 has dispersion. The cell keeps the untreated lattice, so a modified layer can be strained. Energies have no zero-point, thermal or spin–orbit terms, and none is a barrier. Against measurements, r²SCAN+rVV10 overbound atoms on metals by a mean 12% of their bonds (28% for halogens), where RPBE erred by 5%, and its shifts of levels were off by 38%. Both missed our marks. No binding energy was checked on a semiconductor. A rebuilt layer's shift of levels depends on the structure that its search ended in, which all the methods share. In 76 such layers a second search moved it by a mean 22% (0.24 eV) in r²SCAN+rVV10, and by up to 2 eV, with a change of sign. It moved 78 plain overlayers' shifts by a mean 4%, and seven of those by 0.05 to 0.5 eV."], "members": [{"member": "F", "r²SCAN+rVV10": 0.58, "RPBE": 0.56, "rev-vdW-DF2": 0.56, "HSE06": 0.6}, {"member": "Cl", "r²SCAN+rVV10": 0.46, "RPBE": 0.45, "rev-vdW-DF2": 0.44, "HSE06": 0.48}], "agreement": {"margin": 0.03, "all methods": {"on_each_member's_sign": {"agree": 2, "disagree": 0}, "on_each_pair's_order": {"agree": 1, "disagree": 0}}, "RPBE against r²SCAN+rVV10": {"on_each_member's_sign": {"agree": 2, "disagree": 0}, "on_each_pair's_order": {"agree": 1, "disagree": 0}, "mean_difference": -0.015, "mean_absolute_difference_as_percent_of_the_mean_size": 2.9, "mean_absolute_difference_in_changes_between_members_as_percent_of_their_mean_size": 8.3}, "rev-vdW-DF2 against r²SCAN+rVV10": {"on_each_member's_sign": {"agree": 2, "disagree": 0}, "on_each_pair's_order": {"agree": 1, "disagree": 0}, "mean_difference": -0.02, "mean_absolute_difference_as_percent_of_the_mean_size": 3.8, "mean_absolute_difference_in_changes_between_members_as_percent_of_their_mean_size": 0.0}, "HSE06 against r²SCAN+rVV10": {"on_each_member's_sign": {"agree": 2, "disagree": 0}, "on_each_pair's_order": {"agree": 1, "disagree": 0}, "mean_difference": 0.02, "mean_absolute_difference_as_percent_of_the_mean_size": 3.8, "mean_absolute_difference_in_changes_between_members_as_percent_of_their_mean_size": 0.0}}}, {"quantity": "the energy to take off GeX₂(g), in eV", "methods_and_checks": ["r²SCAN+rVV10. Each value is one local removal from the lowest structure that a search found, with ligands from within 5 Å. What stays behind was only relaxed, so a value is an upper bound, and can jump by several eV between members with the atom that was within reach and how well its hole heals. All the methods share those structures, so their agreement doesn't make such a jump a trend in etching. None has been checked against a measurement. RPBE, rev-vdW-DF2 and HSE06 are single points on the r²SCAN+rVV10 structures and lattice, and of those only rev-vdW-DF2 has dispersion. The cell keeps the untreated lattice, so a modified layer can be strained. Energies have no zero-point, thermal or spin–orbit terms, and none is a barrier."], "members": [{"member": "F", "note": "Bonds cut: 3 Ge–Ge and 1 F–H. It had 1 of its 2 ligands, and took 1 from other atoms. With the rest in its lowest known form it would be 1.21 eV in r²SCAN+rVV10. Its own record lists a doubt.", "r²SCAN+rVV10": 2.84, "RPBE": 1.57, "rev-vdW-DF2": 2.08, "HSE06": 2.62}, {"member": "Cl", "note": "Bonds cut: 1 Ge–Ge and 1 Ge–H. It had 2 of its 2 ligands already.", "r²SCAN+rVV10": 1.14, "RPBE": 0.31, "rev-vdW-DF2": 0.86, "HSE06": 0.76}], "agreement": {"margin": 0.03, "all methods": {"on_each_member's_sign": {"agree": 2, "disagree": 0}, "on_each_pair's_order": {"agree": 1, "disagree": 0}}, "RPBE against r²SCAN+rVV10": {"on_each_member's_sign": {"agree": 2, "disagree": 0}, "on_each_pair's_order": {"agree": 1, "disagree": 0}, "mean_difference": -1.05, "mean_absolute_difference_as_percent_of_the_mean_size": 52.8, "mean_absolute_difference_in_changes_between_members_as_percent_of_their_mean_size": 25.9}, "rev-vdW-DF2 against r²SCAN+rVV10": {"on_each_member's_sign": {"agree": 2, "disagree": 0}, "on_each_pair's_order": {"agree": 1, "disagree": 0}, "mean_difference": -0.52, "mean_absolute_difference_as_percent_of_the_mean_size": 26.1, "mean_absolute_difference_in_changes_between_members_as_percent_of_their_mean_size": 28.2}, "HSE06 against r²SCAN+rVV10": {"on_each_member's_sign": {"agree": 2, "disagree": 0}, "on_each_pair's_order": {"agree": 1, "disagree": 0}, "mean_difference": -0.3, "mean_absolute_difference_as_percent_of_the_mean_size": 15.1, "mean_absolute_difference_in_changes_between_members_as_percent_of_their_mean_size": 9.4}}}]}